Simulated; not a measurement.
{"material": "amorphous Al₀.₈Si₀.₂O₁.₆ on SiGe₃", "family": "amorphous insulators on silicon, germanium and other cubic channels", "design": {"channel": "SiGe3", "host": "Al", "guest": "Si", "share": 0.2, "nitrogen": 0}, "what": "one cell of amorphous Al₀.₈Si₀.₂O₁.₆", "formula": "Al36O72Si9", "method": "Quenched from the melt with the learned potential PET-MAD, which also gave the vibrations, and relaxed with its cell in r²SCAN (our DFT code). The gap with vibrations is from one snapshot, so its difference from the gap at rest is noisy. A gap is at Γ. It passes over one filled level for every 20 anions, and up to as many empty ones that are spread over fewer than ten atoms. Our DFT code is version 0.2.0, and VASP is version 6.6.1, in our patched build r10. PET-MAD gives forces in two ways, as the gradient of its energy and by a quicker direct prediction, which needn't agree with it. This cell was quenched with the gradient, and the glasses in the method's own check against measurements with the direct forces. The optical permittivity is from r²SCAN in VASP.", "check_against_measurements": {"summary": "This method failed its check, against internal photoemission from one group on 12 channels and photoemission from seven groups on silicon. Between channels, a change in the insulator's conduction edge over the channel's valence edge was 0.68 eV off (root mean square), where 0.5 was allowed and predicting no change gives 0.70. A change of insulator was 0.69 eV off for electrons, against 0.64, and 0.87 for holes, against 0.92. Without silica, both were about twice as far off as predicting no change. Against internal photoemission, the conduction edges of insulators other than silica lay 0.5 eV too low on silicon, on average, and 0.5 eV too high on germanium. Barriers for holes were 0.7 eV too high on average, and Al₂O₃'s and HfO₂'s on silicon 0.9 to 2.3 eV too high. Nine of the alloy channels weren't compared, SiGe among them. The channel's gap, which the barrier for electrons subtracts, is unchecked, as are the density, the permittivity and the bonds.", "properties": {}}, "caveats": ["By our own rule, a cell is partly crystallised if its cations' strongest Bragg peak is over half a perfect crystal's. Glassy ones have 0.15 to 0.4 of it, and some lie between.", "The hybrid's gaps of these glasses can miss those of real films by about 2 eV either way. Silica's is 9.9 eV against a measured 8.9 (Afanas'ev and Stesmans, 2000)."], "quench_ps": 13.8, "partly_crystallised": false, "density_g_cm3": 2.866, "optical_permittivity_zz": 2.616, "gap_ev": {"r2scan": 4.563, "hse06": 5.69, "dielectric_dependent_pbe0": 7.797, "dielectric_dependent_pbe0_with_vibrations": 7.657}, "cations": {"Al": {"anions_around": 4.5, "median_bond_angstrom": 1.807}, "Si": {"anions_around": 4.0, "median_bond_angstrom": 1.61}}, "largest_force_left_ev_angstrom": 0.017, "structure_from_learned_potential": {"lattice_angstrom": [[11.148, 0.0, 0.0], [0.0, 11.148, 0.0], [0.0, 0.0, 11.148]], "sites_fractional": [["Al", 0.983, 0.1933, 0.5941], ["O", 0.7993, 0.8132, 0.3622], ["Al", 0.3883, 0.2773, 0.2128], ["O", 0.7412, 0.4033, 0.5627], ["O", 0.859, 0.4343, 0.3148], ["O", 0.5226, 0.5206, 0.9535], ["O", 0.2369, 0.2459, 0.2239], ["Al", 0.4968, 0.1583, 0.6792], ["O", 0.9744, 0.4703, 0.5361], ["Al", 0.1493, 0.6711, 0.9914], ["O", 0.1175, 0.111, 0.6079], ["O", 0.4724, 0.1395, 0.1974], ["O", 0.7091, 0.8692, 0.6095], ["O", 0.0457, 0.887, 0.7053], ["Al", 0.4089, 0.9888, 0.1723], ["O", 0.6516, 0.0251, 0.0181], ["O", 0.6322, 0.119, 0.6005], ["O", 0.1048, 0.947, 0.9284], ["O", 0.4727, 0.8806, 0.6639], ["O", 0.0185, 0.9053, 0.4319], ["O", 0.9136, 0.1338, 0.2762], ["O", 0.2203, 0.5406, 0.4627], ["O", 0.3855, 0.3966, 0.3131], ["O", 0.9785, 0.0043, 0.0844], ["O", 0.6061, 0.5406, 0.7325], ["Al", 0.2019, 0.5947, 0.7672], ["Si", 0.8728, 0.2606, 0.8288], ["O", 0.5961, 0.7817, 0.8808], ["Al", 0.6042, 0.8673, 0.7385], ["Al", 0.5712, 0.3853, 0.0253], ["Si", 0.3409, 0.5882, 0.5255], ["O", 0.2078, 0.1667, 0.8876], ["Al", 0.2172, 0.3285, 0.8341], ["O", 0.0559, 0.1986, 0.0924], ["O", 0.9557, 0.7948, 0.1814], ["O", 0.115, 0.4564, 0.7962], ["Al", 0.9943, 0.5294, 0.2463], ["Al", 0.7196, 0.4104, 0.2491], ["O", 0.993, 0.6346, 0.3703], ["O", 0.372, 0.392, 0.8305], ["O", 0.158, 0.7786, 0.317], ["Al", 0.0454, 0.8622, 0.0629], ["Al", 0.88, 0.371, 0.4577], ["O", 0.8981, 0.0592, 0.6002], ["Al", 0.6202, 0.869, 0.0231], ["O", 0.6987, 0.0346, 0.2711], ["O", 0.1293, 0.0387, 0.269], ["O", 0.2124, 0.3759, 0.9959], ["Al", 0.0746, 0.5862, 0.4994], ["O", 0.271, 0.9514, 0.7766], ["Al", 0.3553, 0.4625, 0.9743], ["O", 0.3605, 0.6892, 0.2311], ["O", 0.6074, 0.4815, 0.327], ["Al", 0.0686, 0.1034, 0.9544], ["Al", 0.4251, 0.7831, 0.3428], ["Al", 0.1482, 0.2916, 0.3596], ["Al", 0.8637, 0.7092, 0.0696], ["Al", 0.6497, 0.2702, 0.5458], ["Al", 0.052, 0.9618, 0.5724], ["O", 0.3811, 0.7169, 0.48], ["O", 0.7009, 0.4382, 0.0962], ["Al", 0.9892, 0.4826, 0.6964], ["Al", 0.6199, 0.137, 0.1331], ["Al", 0.3324, 0.062, 0.8902], ["O", 0.8816, 0.3704, 0.9226], ["O", 0.5807, 0.8059, 0.3728], ["O", 0.4281, 0.3673, 0.0861], ["O", 0.5306, 0.3113, 0.664], ["O", 0.3477, 0.9254, 0.308], ["O", 0.9529, 0.1482, 0.8657], ["O", 0.3626, 0.1027, 0.6136], ["O", 0.6864, 0.9924, 0.7921], ["O", 0.7333, 0.7996, 0.1113], ["O", 0.4544, 0.4887, 0.519], ["O", 0.4781, 0.1116, 0.829], ["O", 0.9956, 0.7323, 0.9764], ["O", 0.012, 0.2666, 0.4548], ["Al", 0.338, 0.9403, 0.6288], ["O", 0.7805, 0.2232, 0.4432], ["Si", 0.2206, 0.7099, 0.207], ["Si", 0.0214, 0.0905, 0.1917], ["Si", 0.4993, 0.4139, 0.3954], ["O", 0.2211, 0.927, 0.5255], ["O", 0.6107, 0.2359, 0.0019], ["Si", 0.2431, 0.1886, 0.5867], ["Si", 0.7769, 0.1518, 0.3148], ["O", 0.8434, 0.5386, 0.7275], ["O", 0.1385, 0.598, 0.154], ["O", 0.3375, 0.5733, 0.6762], ["O", 0.0803, 0.3945, 0.253], ["O", 0.2539, 0.2302, 0.4523], ["O", 0.9043, 0.5581, 0.119], ["O", 0.708, 0.2466, 0.2243], ["O", 0.7131, 0.6352, 0.543], ["O", 0.5352, 0.8876, 0.1591], ["Al", 0.96, 0.7914, 0.3385], ["Al", 0.1468, 0.3247, 0.1235], ["O", 0.7382, 0.2166, 0.8022], ["O", 0.1756, 0.7412, 0.836], ["Si", 0.1437, 0.8782, 0.8064], ["O", 0.1952, 0.7976, 0.0869], ["Al", 0.6984, 0.7748, 0.4805], ["O", 0.5465, 0.2832, 0.4314], ["Al", 0.6386, 0.1203, 0.8867], ["Al", 0.1893, 0.9255, 0.367], ["Al", 0.4569, 0.4484, 0.7028], ["Al", 0.8228, 0.4837, 0.0062], ["O", 0.3532, 0.0037, 0.0294], ["O", 0.087, 0.6207, 0.6522], ["O", 0.2355, 0.2948, 0.6787], ["O", 0.7651, 0.6198, 0.9509], ["Al", 0.68, 0.8672, 0.257], ["Si", 0.7302, 0.5323, 0.6399], ["O", 0.2697, 0.587, 0.9323], ["Al", 0.6227, 0.6191, 0.8815], ["Al", 0.752, 0.0217, 0.6477], ["O", 0.9379, 0.3054, 0.6992]]}, "structure_after_r2scan": {"lattice_angstrom": [[10.921, 0.031, 0.119], [0.031, 11.254, -0.082], [0.119, -0.082, 11.204]], "sites_fractional": [["Al", 0.9816, 0.1949, 0.5881], ["O", 0.8019, 0.8143, 0.3632], ["Al", 0.387, 0.2738, 0.2111], ["O", 0.7371, 0.4065, 0.5599], ["O", 0.8599, 0.435, 0.3144], ["O", 0.5234, 0.5175, 0.9564], ["O", 0.2334, 0.2388, 0.2227], ["Al", 0.4968, 0.1619, 0.6827], ["O", 0.9714, 0.4721, 0.5369], ["Al", 0.1513, 0.6748, 0.992], ["O", 0.1179, 0.1133, 0.6068], ["O", 0.4728, 0.1378, 0.199], ["O", 0.7125, 0.8699, 0.6082], ["O", 0.0456, 0.8896, 0.7075], ["Al", 0.4063, 0.9892, 0.1731], ["O", 0.6561, 0.0241, 0.0168], ["O", 0.633, 0.1215, 0.5993], ["O", 0.1051, 0.9482, 0.9308], ["O", 0.4742, 0.8746, 0.6657], ["O", 0.0206, 0.9099, 0.4333], ["O", 0.9207, 0.1333, 0.2828], ["O", 0.2191, 0.5373, 0.4638], ["O", 0.3767, 0.3897, 0.3162], ["O", 0.9665, 0.0035, 0.0838], ["O", 0.6002, 0.542, 0.733], ["Al", 0.1988, 0.5948, 0.768], ["Si", 0.8696, 0.2623, 0.8263], ["O", 0.5999, 0.7816, 0.8823], ["Al", 0.6071, 0.8653, 0.7401], ["Al", 0.5715, 0.383, 0.0261], ["Si", 0.3408, 0.5865, 0.5257], ["O", 0.205, 0.1675, 0.8863], ["Al", 0.2149, 0.3282, 0.8331], ["O", 0.0537, 0.194, 0.0918], ["O", 0.9595, 0.7946, 0.184], ["O", 0.1125, 0.4559, 0.7938], ["Al", 0.9973, 0.5318, 0.2468], ["Al", 0.7212, 0.4072, 0.247], ["O", 0.9921, 0.6355, 0.373], ["O", 0.371, 0.392, 0.8313], ["O", 0.1577, 0.7779, 0.319], ["Al", 0.0458, 0.8657, 0.0661], ["Al", 0.8801, 0.3733, 0.4558], ["O", 0.899, 0.0604, 0.5986], ["Al", 0.6242, 0.8697, 0.0246], ["O", 0.7017, 0.0348, 0.2723], ["O", 0.132, 0.0217, 0.2529], ["O", 0.2064, 0.3751, 0.9957], ["Al", 0.0715, 0.5871, 0.5016], ["O", 0.2721, 0.9541, 0.7766], ["Al", 0.3519, 0.461, 0.9751], ["O", 0.3646, 0.69, 0.2303], ["O", 0.6013, 0.4785, 0.3193], ["Al", 0.0632, 0.1036, 0.9518], ["Al", 0.4242, 0.7824, 0.3442], ["Al", 0.157, 0.3001, 0.3612], ["Al", 0.866, 0.7086, 0.0734], ["Al", 0.6476, 0.2716, 0.5439], ["Al", 0.0529, 0.9644, 0.5756], ["O", 0.3792, 0.7139, 0.4796], ["O", 0.7034, 0.4331, 0.0958], ["Al", 0.9863, 0.4822, 0.6961], ["Al", 0.624, 0.1349, 0.1338], ["Al", 0.3305, 0.0627, 0.8921], ["O", 0.8824, 0.3728, 0.9186], ["O", 0.5804, 0.8077, 0.3739], ["O", 0.424, 0.3667, 0.0873], ["O", 0.527, 0.3123, 0.6605], ["O", 0.3481, 0.9239, 0.3091], ["O", 0.9476, 0.1493, 0.8645], ["O", 0.3665, 0.1009, 0.6129], ["O", 0.6853, 0.9939, 0.79], ["O", 0.7363, 0.8011, 0.1132], ["O", 0.4545, 0.4867, 0.5163], ["O", 0.4766, 0.1152, 0.8307], ["O", 0.997, 0.7357, 0.9778], ["O", 0.0162, 0.2719, 0.4538], ["Al", 0.3415, 0.9408, 0.6284], ["O", 0.7827, 0.2252, 0.444], ["Si", 0.2227, 0.7118, 0.206], ["Si", 0.0215, 0.0853, 0.1887], ["Si", 0.4957, 0.4102, 0.3926], ["O", 0.2238, 0.9273, 0.5259], ["O", 0.6103, 0.2331, 0.0066], ["Si", 0.2467, 0.1877, 0.5849], ["Si", 0.7791, 0.1517, 0.3165], ["O", 0.8377, 0.5397, 0.7274], ["O", 0.1403, 0.6016, 0.1537], ["O", 0.3361, 0.5714, 0.6754], ["O", 0.087, 0.399, 0.2535], ["O", 0.2578, 0.2259, 0.4505], ["O", 0.9059, 0.5591, 0.1208], ["O", 0.7136, 0.2441, 0.2241], ["O", 0.7094, 0.6376, 0.5439], ["O", 0.5365, 0.8907, 0.1599], ["Al", 0.9664, 0.7925, 0.34], ["Al", 0.1447, 0.3195, 0.1237], ["O", 0.7317, 0.2205, 0.803], ["O", 0.1799, 0.7435, 0.8349], ["Si", 0.1446, 0.8788, 0.8072], ["O", 0.1993, 0.7987, 0.0875], ["Al", 0.698, 0.7754, 0.4804], ["O", 0.5478, 0.2827, 0.4273], ["Al", 0.6382, 0.1198, 0.889], ["Al", 0.1879, 0.9253, 0.368], ["Al", 0.4542, 0.4486, 0.7033], ["Al", 0.8254, 0.4849, 0.0074], ["O", 0.353, 0.007, 0.0304], ["O", 0.0836, 0.6208, 0.6544], ["O", 0.2402, 0.2936, 0.678], ["O", 0.7651, 0.6187, 0.9554], ["Al", 0.6821, 0.8688, 0.2589], ["Si", 0.7257, 0.5344, 0.6379], ["O", 0.267, 0.5847, 0.9295], ["Al", 0.6228, 0.6181, 0.8835], ["Al", 0.7505, 0.022, 0.6451], ["O", 0.9353, 0.3051, 0.6964]]}, "run_times": ["r²SCAN and HSE06 on the channel's crystal in our DFT code (8 atoms): 227 s on 16 vCPUs (AMD EPYC).", "melt and quench of the insulator on the channel with PET-MAD, 10 runs (247 atoms): 513 to 1,923 s each on 16 vCPUs (AMD EPYC, Intel Xeon).", "r²SCAN relaxation of the stack in our DFT code, 10 runs (247 atoms): 156 to 688 s each on 16 vCPUs (AMD EPYC, Intel Xeon).", "melt, quench and vibrations of the glass with PET-MAD, on its energy's gradient, 6 runs (117 atoms): 5,749 to 5,872 s each on 4 vCPUs (AMD EPYC).", "r²SCAN relaxation of the glass in our DFT code, 6 runs (117 atoms): 71 to 146 s each on 16 vCPUs (AMD EPYC).", "levels of the glass in our DFT code, once with HSE06 and twice with dielectric-dependent PBE0, 6 runs (117 atoms): 137 to 496 s each on 16 vCPUs (AMD EPYC, Intel Xeon)."]}